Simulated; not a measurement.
{"property": "binding energies and charge levels of a defect pair", "host": "zinc-blende CdTe", "formula": "CdTe", "space_group": "F-43m", "defect": "Br on a site of Te next to a vacancy of Cd", "symbol": "Br_Te–v_Cd", "method": "The defects' values and the gaps are calculated by DFT, and not measured. The main ones are the hybrid HSE06's, with r²SCAN's beside them where those were obtained. The program is the DFT code, a plane-wave PAW code, at 420 eV, with one mean-value k-point in each supercell. In every functional the cell is held at r²SCAN's lattice, and the host's sites and the distances between them are r²SCAN's. At each charge r²SCAN relaxed many starts in the small cell (sites, bonds made or broken, spins and random moves), and the best of those in the main cell. HSE06 then relaxed the best few at the charges that might be stable, with further starts where a carrier might settle on one atom. Charged cells have Kumagai and Oba's correction (Phys. Rev. B 89, 195205), by our own code, with the static permittivity. Band edges are the perfect crystal's in the same functional, a hybrid's from a coarse mesh plus r²SCAN's change to a fine one, and they aren't shifted to the measured gap. As a check of the size, r²SCAN's lowest structures were relaxed again in the large cell. There is no spin–orbit coupling, dispersion term or vibrational energy. Each run's spin is collinear and fixed. Open shells with no net spin were tried only on dangling bonds in a covalent crystal, or where some moments had turned over by themselves. Holes on separate anions were mostly tried only with parallel spins, so their net spin is undecided.", "known_error": "Against 60 measured levels of pairs, most of them in Si and none a deep one in an oxide, this method's HSE06 missed by 0.09 eV on average and by at most 0.42, so close levels or spins may be in the wrong order, and 14 of the 60 came out metastable or at or beyond a band's edge. Against 18 measured binding energies HSE06 missed by 0.21 eV on average and by at most 0.74, nearly always binding too strongly. Other functionals' values weren't checked against measurements. Levels in wide-gap oxides and nitrides are probably less sure, since they move with the share of exact exchange. The large cell moved about 95% of r²SCAN's levels and bindings by 0.09 eV or less, though it tends to move a layered host's further. Searching 61 defects again, with three times the random moves, found a lower state in HSE06 for 5 of them, by 0.2 to 0.5 eV, and at 7 of 183 stable charges.", "definitions": "The two parts are nearest neighbours of their kinds of site, and an interstitial lies beside its partner or on an atom beside it. A binding energy is the separate parts' energy less the pair's, so it's positive where they attract. At a fixed charge the parts share it in the cheapest way that their counted states allow, which may leave a hole (h⁺) or an electron (e⁻) to the crystal. At a given Fermi level each has its own stable charge, and electrons come and go at that level. A neutral defect is the lowest of its neutral state and its charged ones with their carriers given to the crystal, at the band's edge or self-trapped. Each charge has the lowest sites, shape and spin that were found for it, so a level may join states on unlike sites. Levels are thermodynamic. Stable charges, structures and unlabelled values are HSE06's. A level at or just beyond an edge is of a localised state, and may lie inside the real gap, above all where HSE06's is too narrow. Another functional's values are for the same charges, from its own valence band, and may lie outside its own gap. They're left out where no such state was obtained in it, or its lowest isn't counted. A state isn't counted if a carrier has over 30% of its weight spread on the far half of the atoms, so shallow, hydrogen-like levels are missing, and such a donor or acceptor shows as charged across the gap. Nor is one in which the host breaks down at an extreme charge, by joining its anions with more holes than the parts bring or by further atoms leaving their sites, though most that have a milder charge's shape do count, as do most pairs with v_O at +2. Such states weren't searched in full. A state's energy is its cell's less the perfect cell's, with its electrons exchanged at the valence band's top and no reservoir for its atoms. Its nearest atoms are in Å from its middle. An atom's moment is the spin in its share of the cell, which can be a neighbour's dangling bond's. A small v is a vacancy.", "notes_with_values_in_HSE06_unless_they_name_another_method": ["Some of these results are doubtful; see the notes after them."], "band_gap_eV": {"HSE06": 1.51, "r2SCAN": 1.17}, "binding_energies": {"at_fixed_charge": [{"reaction": "Br_Te(+1) + v_Cd(0) → Br_Te–v_Cd(+1)", "binding_eV": {"HSE06": 0.54}}, {"reaction": "Br_Te(+1) + v_Cd(-2) → Br_Te–v_Cd(-1)", "binding_eV": {"HSE06": 1.0, "r2SCAN": 0.95, "r2SCAN_in_the_large_cell": 0.95}}], "by_fermi_level_in_HSE06": [{"fermi_level": "the valence band's top", "reaction": "Br_Te(+1) + v_Cd(0) → Br_Te–v_Cd(+1)", "doubt": "Undecided, since in HSE06 it would move by -0.5 eV with the rearranged states that aren't counted.", "binding_eV": {"HSE06": 0.54}}, {"fermi_level": "mid-gap", "reaction": "Br_Te(+1) + v_Cd(-2) → Br_Te–v_Cd(-1)", "binding_eV": {"HSE06": 1.0}}, {"fermi_level": "the conduction band's bottom", "reaction": "Br_Te(+1) + v_Cd(-2) → Br_Te–v_Cd(-1)", "binding_eV": {"HSE06": 1.0}}], "between_neutral_defects_in_HSE06": {"binding_eV": {"HSE06": 1.61}, "with_their_carriers_in_the_crystal": ["Br_Te(+1)"]}, "further_apart_in_r2SCAN": {"charge": -1, "about": "Some pairings beyond nearest neighbours, on the nearest pair's kinds of site, each relaxed once at its spin, with no search. A negative energy means that it's bound more strongly.", "pairings": [{"sites_apart_Å": 5.44, "energy_above_the_nearest_pair_eV": {"r2SCAN": 0.4}}]}}, "stable_charges_in_HSE06": [1, -1], "charge_transition_levels": [{"transition": "(+1/-1)", "above_valence_band_eV": {"HSE06": 0.32}, "below_conduction_band_in_HSE06_eV": 1.2}], "levels_of_metastable_charges_between": [{"transition": "(+1/0)", "above_valence_band_eV": {"HSE06": 0.45}, "below_conduction_band_in_HSE06_eV": 1.07}, {"transition": "(0/-1)", "above_valence_band_eV": {"HSE06": 0.19, "r2SCAN": 0.11}, "below_conduction_band_in_HSE06_eV": 1.32}], "parts_alone": {"Br_Te": {"stable_charges_in_HSE06": [1], "charge_transition_levels": []}, "v_Cd": {"stable_charges_in_HSE06": [0, -2], "charge_transition_levels": [{"transition": "(0/-2)", "above_valence_band_eV": {"HSE06": 0.54, "r2SCAN": 0.23, "r2SCAN_in_the_large_cell": 0.22}, "below_conduction_band_in_HSE06_eV": 0.97}], "levels_of_metastable_charges_between": [{"transition": "(0/-1)", "above_valence_band_eV": {"HSE06": 0.65, "r2SCAN": 0.14, "r2SCAN_in_the_large_cell": 0.12}, "below_conduction_band_in_HSE06_eV": 0.87}, {"transition": "(-1/-2)", "above_valence_band_eV": {"HSE06": 0.44, "r2SCAN": 0.32, "r2SCAN_in_the_large_cell": 0.32}, "below_conduction_band_in_HSE06_eV": 1.07}]}}, "states": [{"method": "HSE06", "charge": 1, "stable_for_fermi_levels_eV": [0.0, 0.32], "net_spin_μB": 0, "structure": "One Br lies 0.31 Å from a 4-fold site of Te, with 3 Cd at 2.83 to 2.86 Å. A 4-fold site of Cd is empty, 3.15 Å from the Br. Of the host's other atoms, these have drawn together: Te–Te from 4.64 to 2.78 Å. Of the host's other atoms, these have drawn apart: Cd–Te from 2.84 to 4.25 Å and Cd–Te from 2.84 to 4.25 Å.", "energy_eV": {"HSE06": 12458.844}, "of_which_Kumagai_Oba_correction_eV": 0.009, "nearest_atoms": ["Br -0.91 0.91 -0.91", "Te 1.88 -2.61 -0.08", "Te -0.08 -2.61 1.88", "Te 2.39 0.58 2.39", "Cd 0.92 2.49 -2.39", "Cd -2.39 2.49 0.92", "Cd -2.45 -0.93 -2.45", "Cd 4.54 -0.51 -2.66", "Cd -2.66 -0.51 4.53"], "next_state_found": {"method": "HSE06", "higher_by_eV": {"HSE06": 0.48}, "net_spin_μB": 2, "structure": "One Br lies 0.31 Å from a 4-fold site of Te, with 3 Cd at 2.84 Å. A 4-fold site of Cd is empty, 3.15 Å from the Br. Its largest moments, in μB, are 0.38 on Te, 0.38 on Te and 0.37 on Te."}}, {"method": "HSE06", "charge": 0, "stable_for_fermi_levels_eV": null, "net_spin_μB": 1, "structure": "One Br lies 0.31 Å from a 4-fold site of Te, with 3 Cd at 2.84 to 2.85 Å. A 4-fold site of Cd is empty, 3.15 Å from the Br. Its largest moments, in μB, are 0.56 on Te.", "energy_eV": {"HSE06": 12459.289}, "of_which_Kumagai_Oba_correction_eV": 0}, {"method": "HSE06", "charge": -1, "stable_for_fermi_levels_eV": [0.32, 1.51], "net_spin_μB": 0, "structure": "One Br lies 0.33 Å from a 4-fold site of Te, with 3 Cd at 2.84 Å. A 4-fold site of Cd is empty, 3.17 Å from the Br.", "energy_eV": {"HSE06": 12459.478}, "of_which_Kumagai_Oba_correction_eV": 0.171, "nearest_atoms": ["Br -0.91 -0.91 0.91", "Te -0.55 2.38 -2.38", "Te 2.38 -0.55 -2.39", "Te 2.38 2.39 0.55", "Cd -2.42 -2.42 -0.96", "Cd 0.96 -2.42 2.42", "Cd -2.43 0.96 2.42"]}], "search": {"charges_tried": [-3, -2, -1, 0, 1, 2, 3], "r2SCAN_relaxations_in_the_small_cell": 370, "r2SCAN_relaxations_in_the_main_cell": 31, "HSE06_relaxations": 8}, "host_crystal": {"lattice": "relaxed in r²SCAN", "primitive_cell_Å": ["3.2787 -3.2787 0.0000", "-3.2787 0.0000 -3.2787", "3.2787 3.2787 0.0000"], "atoms_Å": ["Cd 0.0000 0.0000 0.0000", "Te 1.6394 -1.6394 -1.6393"], "static_permittivity_in_r2SCAN_xx_yy_zz": [10.7, 10.7, 10.7], "supercells": {"small": {"atoms": 64, "nearest_image_Å": 13.1}, "main": {"atoms": 216, "nearest_image_Å": 19.7, "matrix": [[-3, -6, -3], [-3, 0, 3], [-3, 0, -3]], "k_point": [0.23, -0.23, -0.25]}, "large": {"atoms": 304, "nearest_image_Å": 24.1}}}, "notes_on_the_results": {"notes_with_values_in_HSE06_unless_they_name_another_method": ["v_Cd(+2) has a state in which atoms of the host have joined or left their sites to take the further holes, which isn't counted. It would lie under the less positive charges for a Fermi level below 0.26 eV."]}, "run_times": ["search of many r²SCAN relaxations, four at a time, in the small cell, 12 runs (63 to 64 atoms): 2,384 to 4,879 s each on 16 vCPUs (AMD EPYC).", "r²SCAN relaxation, in the main cell, 33 runs: 7 to 39 s each on one H100.", "HSE06 band edges, in the primitive cell (2 atoms): 16 s on 32 vCPUs (AMD EPYC).", "r²SCAN band edges, in the primitive cell, 2 runs (2 atoms): 8 to 29 s each on 32 vCPUs (AMD EPYC).", "HSE06 relaxation, in the main cell, 9 runs: 29 to 233 s each on one H100.", "r²SCAN relaxation, in the large cell, 3 runs: 12 to 39 s each on one H100."]}